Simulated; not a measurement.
{"material": "amorphous Nb₇₁Te₂₉ oxide", "nominal_atomic_percent": {"Nb": 21.16, "O": 70.19, "Te": 8.64}, "how_its_cells_were_made": "The learned potential PET-MAD-S 1.6 cooled 6 melts of about 104 atoms (starting temperature 3300 to 3900 K) at 73 to 87 K/ps, with its pressure corrected to DFT's, to 45% of their starting temperature, and then to 300 K in a few ps. VASP, in r²SCAN+rVV10 without spin, then relaxed each glass's atoms and volume at 0 K. Springs kept the hot anions from pairing. So fast a quench leaves more disorder than a real glass has, and the composition may really crystallise or unmix.", "cell": "Number 3 of 6. One cell's values scatter about the glass's.", "atoms_in_the_cell": {"Nb": 22, "O": 73, "Te": 9}, "structure": {"method": "A learned potential's quench, last relaxed in r²SCAN+rVV10 by our DFT code.", "cubic_cell_side_angstrom": 11.601, "positions_angstrom": {"Nb": [[9.21, 4.66, 9.43], [7.79, 9.86, 0.64], [1.75, 3.64, 0.83], [2.91, 9.92, 0.92], [2.41, 4.83, 5.38], [0.51, 6.81, 7.87], [4.87, 10.14, 9.56], [11.2, 8.31, 0.81], [6.47, 6.46, 0.27], [9.8, 9.58, 6.99], [1.76, 10.23, 7.38], [10.39, 10.24, 10.31], [0.59, 0.25, 1.61], [9.29, 2.47, 0.99], [5.29, 5.72, 5.82], [5.67, 4.64, 9.33], [4.1, 1.84, 1.74], [6.52, 1.25, 10.42], [0.67, 9.74, 4.0], [5.96, 2.64, 4.91], [10.28, 5.47, 0.65], [9.63, 1.13, 8.34]], "O": [[2.03, 1.74, 1.76], [9.89, 3.61, 11.0], [11.12, 1.76, 7.13], [11.23, 10.46, 0.78], [5.04, 4.83, 7.61], [4.47, 6.66, 4.19], [7.0, 8.33, 11.48], [1.97, 11.28, 0.14], [4.98, 1.78, 3.4], [6.51, 4.73, 11.14], [1.7, 3.04, 10.83], [6.37, 8.85, 3.84], [0.16, 9.05, 10.38], [3.35, 9.9, 8.55], [1.6, 8.3, 7.48], [7.54, 1.65, 5.02], [10.58, 7.92, 7.55], [9.23, 3.02, 8.38], [4.18, 9.0, 2.39], [9.57, 8.77, 11.5], [1.76, 10.38, 5.55], [3.61, 3.63, 1.59], [10.63, 0.56, 9.79], [11.53, 6.65, 11.45], [1.26, 3.28, 5.71], [9.25, 11.54, 6.92], [4.04, 11.41, 1.83], [8.85, 1.46, 2.63], [10.12, 2.91, 4.73], [10.72, 9.65, 5.27], [5.1, 1.71, 0.19], [6.51, 4.09, 5.89], [11.0, 1.61, 1.01], [2.56, 0.52, 7.47], [0.78, 5.77, 6.39], [1.59, 6.1, 9.28], [8.85, 11.13, 11.46], [8.65, 9.28, 2.21], [10.58, 5.52, 8.64], [0.06, 10.5, 7.94], [8.07, 10.83, 4.27], [5.84, 2.76, 9.33], [4.13, 9.39, 11.11], [4.12, 4.0, 5.08], [8.22, 8.91, 6.36], [4.99, 1.57, 6.36], [6.14, 9.24, 8.57], [7.84, 0.94, 9.11], [2.04, 8.24, 4.13], [3.33, 6.09, 6.35], [8.87, 5.92, 10.93], [2.19, 5.55, 0.45], [6.89, 6.23, 4.73], [7.19, 6.19, 2.03], [1.83, 10.51, 2.6], [1.7, 8.48, 0.88], [5.92, 7.17, 6.94], [4.74, 6.66, 0.59], [11.42, 8.67, 2.72], [6.27, 10.99, 10.78], [6.63, 3.76, 3.33], [4.86, 0.48, 9.04], [7.55, 5.2, 8.61], [3.91, 4.94, 10.07], [0.03, 4.29, 1.39], [11.4, 11.5, 3.35], [1.99, 5.51, 3.7], [10.0, 6.85, 1.81], [6.48, 10.7, 1.81], [9.23, 9.79, 8.92], [7.75, 2.01, 0.05], [5.86, 6.79, 9.67], [9.0, 4.13, 1.77]], "Te": [[5.23, 10.39, 3.19], [9.23, 0.87, 4.4], [3.07, 7.09, 3.03], [7.06, 7.55, 8.38], [8.23, 8.94, 4.08], [11.03, 3.43, 6.28], [3.9, 1.72, 7.88], [2.94, 6.46, 10.63], [7.86, 5.17, 3.48]]}}, "density": {"method": "The volume that VASP's r²SCAN+rVV10 gave after the learned potential's quench.", "known_error": "It was 4% from the measured density (root mean square) in 45 oxide glasses and dense films.", "g_per_cm3": 4.64}, "thermal_conductivity": {"method": "Calculated by the harmonic theory of Allen and Feldman, in r²SCAN+rVV10 without spin, by our plane-wave PAW DFT code. That relaxed the cell's atoms again at its volume, to 0.003 eV/Å, and found its force constants by perturbation theory, at 500 eV and Γ. They were interpolated to 4×4×4 wavevectors, with the long-ranged forces of the Born charges. A mode's diffusivity sums its couplings to the others by the heat flux, and we gave that sum's delta function a Gaussian's standard deviation of 1 meV, which is four spacings of the lower half of the modes. The modes have Bose–Einstein statistics, and the structure is frozen at every temperature. Anharmonicity, the long free paths of sound waves, any electrons' heat and a film's interfaces are left out.", "known_error": "It usually reads low, and it failed its check on films. For about 55 bulk oxide glasses at room temperature, it gave a median 0.8 of the measured value, and 0.65 to 1.1 for eight in ten. About a quarter of those were measured as diffusivities, which we multiplied by our own heat capacities. For 19 oxide and nitride films the median was 0.8 too, but that range was 0.5 to 1.6, and it predicted the changes between one laboratory's films no better than assuming none. In–Zn and In–Ga–Zn oxides read 0.45 to 0.75, and no oxide of Hf or Zr could be checked. Other temperatures are nearly unchecked, and the cold values can be much lower still, as Si₃N₄'s was at 100 K.", "at_300_k_w_per_m_k": 0.678, "along_x_y_and_z_at_300_k_w_per_m_k": [0.72, 0.662, 0.651], "by_temperature_w_per_m_k": {"100 K": 0.35, "150 K": 0.477, "200 K": 0.567, "250 K": 0.631, "300 K": 0.678, "400 K": 0.738, "500 K": 0.773, "600 K": 0.795}}, "dielectric_response": {"method": "Perturbation theory in r²SCAN+rVV10 by our DFT code, on a shifted 2×2×2 mesh, with the ions' part from the harmonic modes at Γ. One soft mode can dominate that part in a cell.", "known_error": "These weren't themselves checked against measurements. In 356 oxide cells both constants were a median 2% above those of a method in VASP, whose static constant erred by about 25% against measured oxides. That one was 1.6 to 1.8 times too high for five of nine films with much La or Zr, and only 0.4 to 0.6 of the four highest measured constants, those of Nb₂O₅, SrTa₂O₆, LaLuO₃ and a bismuth borate.", "electronic_dielectric_constant": 4.57, "static_dielectric_constant": 23.2, "mean_born_charges_e": {"Nb": 6.31, "O": -2.48, "Te": 4.68}}, "run_times": ["r²SCAN+rVV10 relaxation, perturbation theory with a field and Allen–Feldman sums in our DFT code (104 atoms): 642 s on 16 vCPUs (AMD EPYC)."]}